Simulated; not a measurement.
{"formula": "Ba2InSi", "space_group": "Amm2", "property": "electric field gradients and quadrupole couplings", "method": {"name": "r²SCAN", "program": "dft", "known_error": "In our tests on 74 crystals, none a known magnet or with a U, 83 quadrupole couplings lay typically 10% from the measured ones, but small ones can be far off, and in four salts with nearly degenerate d orbitals Fe's Mössbauer splittings were mostly 1.6 to 3 times too large."}, "notes": ["The gradients are for atoms at rest. Vzz is the tensor's principal value of largest size. A coupling is the size of eQVzz/h, for the isotope's tabulated quadrupole moment Q (Stone, IAEA, INDC(NDS)-0833, 2021). A site's number counts its element's sites in the structure's order.", "Spin–orbit coupling is left out, which can move the gradients at and beside In. In our tests it moved some heavy elements' by next to nothing, and Bi's in Bi₂Se₃ by over half.", "The gradients are those of the magnetic state, whose order, uneven filling of the orbitals or slight distortion can give a site a gradient or an asymmetry that the structure's symmetry forbids. Where it makes a site's atoms differ, the largest is given. An NQR line leaves out the hyperfine field of that order, which would split it."], "caution": "Some of these results are doubtful; see the notes after them.", "structure": {"cell": {"a": 4.524, "b": 5.124, "c": 12.709}, "sites": [["Ba", "2a", 0, 0, 0], ["Ba", "2b", 0.5, 0, 0.2793], ["In", "2a", 0, 0, 0.6983], ["Si", "2b", 0.5, 0, 0.5714]], "relaxed_in": "r²SCAN", "starting_structure": "a calculated one from the Alexandria database"}, "values": {"sites": {"Ba1": {"Vzz_1e21_V_per_m2": 3.05, "asymmetry": 0.71, "isotope": "137Ba", "quadrupole_coupling_size_MHz": 17.4, "highest_NQR_line_MHz": 9.38}, "Ba2": {"Vzz_1e21_V_per_m2": -1.47, "asymmetry": 0.82, "isotope": "137Ba", "quadrupole_coupling_size_MHz": 8.38, "highest_NQR_line_MHz": 4.63}, "In": {"Vzz_1e21_V_per_m2": -5.51, "asymmetry": 0.82, "Vzz_axis": "along c", "isotope": "115In", "quadrupole_coupling_size_MHz": 103, "highest_NQR_line_MHz": 16.2}, "Si": {"Vzz_1e21_V_per_m2": -1.86, "asymmetry": 0.89}}}, "ground_state": {"method": "r²SCAN", "program": "dft", "energy_above_hull_meV_per_atom": 43, "magnetic_order": "ferromagnetic", "kind_of_order_is_decided_in_this_method": false}, "notes_on_the_results": {"notes": ["By Löwdin's projections, In's p orbital along the axis of Vzz holds 0.82 electrons, and the two across it 0.70 each on average. These counts move charge from anions to cations, so they compare only between sites with like neighbours, and to about 0.03 electron. In our tests an imbalance of under 0.2 electron followed the gradient poorly.", "At Ba1, Ba2 and Si, a coarser mesh of k-points may change the gradient by up to a quarter, or by 0.04 × 10²¹ V/m² where it is small.", "Where the asymmetry is near 1, Vzz's sign and axis say little.", "The remaining notes are on the crystal's structure and ground state.", "The magnetic order is undecided, since no order with opposed spins was tried. DFT often gives a metal weak moments that the real one lacks, so this one's may not be real."]}, "run_times": {"this_property": ["r²SCAN single point with electric field gradients, 2 runs (4 atoms, spin-polarised): 65 s (2,646 k-points) and 3.6 min (7,448 k-points) on 16 vCPUs (AMD EPYC).", "r²SCAN single point (4 atoms, 1,440 k-points, spin-polarised): 63 s on 16 vCPUs (AMD EPYC).", "Together these used 92 vCPU-minutes."]}}